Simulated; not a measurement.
{"formula": "La2ScTaO7", "space_group": "Imma", "property": "vacancy", "of": {"defect": "Sc vacancy", "charge": 0}, "method": {"name": "r²SCAN supercell, relaxed in a fixed cell", "program": "dft", "known_error": "In 25 pure metals the vacancy's energy was 0.3 eV from the measured one on average and up to 1.1 eV off, and five vacancies other than O's in compounds with a gap were 0.2 to 1.1 eV too low; no alloy or metallic compound was checked, and of magnetic compounds only two oxides, whose O vacancies were 0.3 and 0.9 eV too high."}, "notes": ["It is in a supercell of 88 atoms that repeats every 10.7 Å.", "In the compound the chemical potential of Sc is at most its element's, and wherever it is lower, the vacancy costs less by as much.", "Only the neutral defect was calculated, though in a crystal with a gap a charged one may cost less.", "The values leave out spin–orbit coupling.", "The remaining notes are on the crystal's structure and ground state.", "In a wide-gap oxide of Ti, V, Nb, Ta, Mo or W, the gap in r²SCAN is typically 0 to 15% below the measured edge of absorption, by our tests."], "caution": "Some of these results are doubtful; see the notes after them.", "structure": {"cell": {"a": 7.511, "b": 7.59, "c": 10.667}, "sites": [["La", "4a", 0, 0, 0], ["La", "4c", 0.25, 0.25, 0.25], ["Sc", "4d", 0.25, 0.25, 0.75], ["Ta", "4b", 0, 0, 0.5], ["O", "4e", 0, 0.25, 0.1281], ["O", "4e", 0, 0.25, 0.4371], ["O", "4e", 0, 0.25, 0.8415], ["O", "16j", 0.1931, 0.0375, 0.624]], "relaxed_in": "r²SCAN", "starting_structure": "a guess, made by putting other elements into another crystal's structure, and relaxing or resizing it with learned potentials"}, "values": {"formation_energy_with_its_atom_put_in_its_element_eV": 13.3, "the_same_with_no_atom_moved_eV": 15.96, "element_as": "hcp Sc (space group P6_3/mmc, ferromagnetic in r²SCAN, unlike the real metal; the moments lower that metal by about 40 meV per Sc atom)", "change_of_net_moment_muB": 1.0}, "ground_state": {"method": "r²SCAN", "program": "dft", "energy_above_hull_meV_per_atom": 0, "magnetic_order": "none"}, "notes_on_the_results": {"notes": ["Relaxing moves the nearest atoms: 6 O by between 0.28 Å inwards and 0.35 Å outwards. That counts only the distance from the site, and the whole move is up to 1.14 Å. The distances that shorten by 0.4 Å or more, to under 3.6 Å, are 1 O–O from 3.18 to 1.32 Å, 1 O–Ta from 4.11 to 3.13 Å, 1 O–Sc from 3.94 to 3.27 Å, 1 O–O from 3.18 to 2.64 Å, 1 O–O from 3.81 to 3.38 Å and 1 O–O from 4.31 to 3.45 Å.", "The crystal's gap in r²SCAN is 3.97 eV, and the vacancy leaves 1.0 empty states in it, about 1.5 eV above the valence band. Its filled levels lie up to about 0.1 eV above the valence band.", "Many real oxides, nitrides and halides trap a hole on one or two anions beside a cation's vacancy, and a functional without exact exchange tends to spread it. So such a vacancy's empty levels may lie much deeper in the gap, and nothing here shows that it is a shallow acceptor.", "A learned potential (PET-OMat) gave DFT its first guess. It also pushed the atoms around this vacancy to look for other minima, and the lowest that it reached in that way led DFT to the form that counts. Such a search can miss a still lower one. Six further starting structures for DFT had a new bond between two of the vacancy's anions, or one anion moved into the empty site. Those gave no clearly lower form. Also relaxed: the same site from a starting structure with bonded anions, 0.21 eV higher (its largest move is O's 1.55 Å, its shortest new contact is O–O at 1.32 Å and its highest filled level lies about 0.4 eV above the valence band); the same site from a starting structure with an anion in the empty site, 0.40 eV higher (its largest move is O's 1.30 Å, its shortest new contact is O–O at 1.33 Å and its highest filled level lies about 0.6 eV above the valence band); the same site from a starting structure with bonded anions, 1.00 eV higher (its largest move is O's 1.00 Å and its shortest new contact is O–O at 1.31 Å); the same site from its first guess, 1.12 eV higher; the same site from a starting structure with bonded anions, 1.29 eV higher."]}, "run_times": {"this_property": ["The learned potential PET-OMat, relaxations of a supercell with a vacancy (87 atoms, 1 defect position): 58 s on 16 vCPUs (AMD EPYC).", "r²SCAN relaxation in a fixed cell, 17 runs (9 k-points): from 47 s (87 atoms, 7 steps) to 4.5 min (87 atoms, spin-polarised, 8 steps) on 16 vCPUs (Intel Xeon), summing to 47 min.", "r²SCAN single point, 18 runs (87 atoms, spin-polarised): from 66 s to 3.0 min (both of those: 9 k-points) on 16 vCPUs (Intel Xeon), summing to 35 min.", "r²SCAN single point, 2 runs (22 atoms): 12 s (36 k-points) and 30 s (4×4×4 k-mesh) on 4 vCPUs (Intel Xeon).", "Together these used 22 vCPU-hours.", "Its runs, timed or not, include those on the perfect crystal, but not any shared ones behind its element's energy."]}}